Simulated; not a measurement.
{"formula": "In3GaAs4", "space_group": "P-43m", "property": "point defect", "of": {"defect": "Ga on In's site"}, "method": {"name": "HSE06 supercell at one k-point, with the atoms held where r²SCAN+rVV10 left them after a search in PBEsol, and corrected for its size", "program": "VASP 6.6.1, with our DFT code for the band gap and the permittivities, and pydefect 0.10.1 for the correction", "known_error": "This sort of defect wasn't checked systematically, but donors' levels deeper than 0.1 eV were 0.3 eV from measured ones on average, and anion vacancies' 0.5 eV."}, "notes": ["Charges from +2 to −2 were calculated, in a supercell of 48 atoms whose images lie 10.3 Å apart. There, at one mean-value k-point, away from Γ, VASP relaxed 13 defect structures with PBEsol, and then, with r²SCAN+rVV10, the best at each charge that the defect held. A relaxation stops, often at its first step in the second functional, once it is predicted to gain under 4 meV more in the first or 8 meV in the second, and that gain is counted. One that runs out of steps may have up to 50 meV left. The size correction (after Kumagai and Oba) uses a static permittivity of 14.5, from our DFT code's perturbation theory with r²SCAN. That functional gives this crystal a direct gap of only 0.28 eV, so the permittivity is a rough one, from a coarse k-mesh that avoids the points of high symmetry.", "VASP then ran HSE06 on one of the defect's structures and on the perfect cell, with the atoms held. Those are the states that were stable in r²SCAN or might become so, and the hybrid hasn't tested any other charge. The valence-band top is the perfect cell's highest level, moved by r²SCAN's step from its k-point to the true top, and the gap of 0.6 eV is HSE06's by our DFT code.", "An electron that might trap itself beside it wasn't sought. Only the nearest neighbours are listed, so longer bonds may be left out."], "caution": "The crystal's structure or ground state is in some doubt; see the notes after the results.", "values": {"host_band_gap_eV": 0.58, "stable_charges": [0], "transition_levels": []}, "structure": {"cell": {"a": 5.973}, "sites": [["In", "3c", 0, 0.5, 0.5], ["Ga", "1a", 0, 0, 0], ["As", "4e", 0.2395, 0.2395, 0.2395]], "relaxed_in": "r²SCAN+rVV10", "starting_structure": "an ordered model of a disordered alloy, made by putting other elements into a structure from the Materials Project or the Crystallography Open Database and relaxing it with the learned potential PET-OMat"}, "ground_state": {"method": "r²SCAN+rVV10", "program": "our DFT code", "energy_above_hull_meV_per_atom": 15, "magnetic_order": "none"}, "notes_on_the_results": {"notes": ["The defect is neutral at every Fermi level, with no level found in the gap. No positive state was found to be stable in the gap. No negative state was found to be stable in the gap.", "Counting from the valence-band top, the study from r²SCAN+rVV10's energies, in the same gap, has no level in the gap.", "At a charge of 0, it has 4 As at 2.48 Å, where In had 4 As at 2.62 Å.", "The remaining notes are on the crystal's structure and ground state.", "In r²SCAN+rVV10, a gap as narrow as this crystal's is often half the real one, or less."]}, "run_times": {"this_property": ["Our DFT code, r²SCAN single point, 2 runs (8 atoms): 9 s (54 k-points) and 15 s (256 k-points) on 4 vCPUs (Intel Xeon).", "Our DFT code, r²SCAN single point with band energies, 4 runs (8 atoms): from 9 s (5×5×5 k-mesh, bands at 4 k-points) to 16 s (108 k-points, bands at 51 k-points) on 4 vCPUs, summing to 47 s.", "Our DFT code, HSE06 single point with band energies, 2 runs (8 atoms, 5×5×5 k-mesh): 37 s (bands at 1 k-point) and 44 s (bands at 3 k-points) on 16 vCPUs (AMD EPYC).", "Our DFT code, r²SCAN DFPT permittivity and Born charges with their ground state (8 atoms, 54 k-points): 3.3 min on 4 vCPUs (Intel Xeon).", "Our DFT code, r²SCAN DFPT Γ-point phonons with their ground state (8 atoms, 54 k-points): 17 min on 4 vCPUs (Intel Xeon).", "pydefect, finite-size charge corrections, 13 runs: 2 to 4 s each on 4 vCPUs (Intel Xeon), summing to 28 s.", "Its runs, timed or not, include those on the perfect crystal, and the semilocal search for the defect's structures."]}}